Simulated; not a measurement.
{"formula": "GaMoO4F", "space_group": "P4/nmm", "property": "orbital make-up of the electronic states", "method": {"name": "r²SCAN, with Löwdin's projections of the states", "program": "our DFT code", "known_error": "In our tests on 61 crystals, our DFT code and VASP agreed within 0.05 eV on a centre and 1 point on a share nine times in ten, but another choice of orbitals often changes a share by 10 to 60% of itself, and typically moves a centre by 0.1 eV, or by 0.3 for an early metal's d and 0.7 for a metal's p."}, "notes": ["Our DFT code projects the states on free atoms' orbitals, made orthogonal by Löwdin's method, and our own script averages over energy, so counts and shares are approximate.", "A shell's centre is the mean energy of the middle 80% of its filled states, over all its element's atoms, and its marks are the means around their 10% and 90% points. Its count includes its share of the bonds, so a formally empty shell has one too.", "What a shell has below the lowest energy that is counted, as in the 2s bands of N, O and F, is left out, so its count can be short.", "Energies are from the valence-band top, and states are counted down to −12 eV, or −17 for Ga 4s. A shell may have gaps between its marks, so its centre is a mean and needn't be a level. Weight in a distant band can pull a mark far out, and the centre too.", "The shares of the highest filled and the lowest empty state are means over any states that are degenerate with them. Those within 0.3 eV can differ, since a flatter band nearby can outweigh that state.", "The rest of the states lies in shells that aren't named, such as most elements' outer s, or in no orbital, as between the atoms. Most metals' empty p shells aren't projected on, so their neighbours' counts and shares take in part of that weight.", "The remaining notes are on the crystal's structure and ground state.", "In a wide-gap oxide of Ti, V, Nb, Ta, Mo or W, the gap in r²SCAN is typically 0 to 15% below the measured edge of absorption, by our tests."], "structure": {"origin_choice": 2, "cell": {"a": 6.774, "c": 3.977}, "sites": [["Ga", "2c", 0.25, 0.25, 0.2578], ["Mo", "2a", 0.75, 0.25, 0], ["O", "8i", 0.25, 0.5345, 0.2478], ["F", "2c", 0.25, 0.25, 0.7467]], "relaxed_in": "r²SCAN", "starting_structure": "a calculated one from the Open Quantum Materials Database"}, "values": {"filled_shells": {"Ga 4s": {"electrons_per_atom": 0.4, "centre_eV": -6.56, "lower_mark_eV": -7.0, "upper_mark_eV": -4.7}, "Ga 4p": {"electrons_per_atom": 0.7, "centre_eV": -4.48, "lower_mark_eV": -5.3, "upper_mark_eV": -2.3}, "Mo 4d": {"electrons_per_atom": 3.4, "centre_eV": -4.0, "lower_mark_eV": -5.4, "upper_mark_eV": -2.6}, "O 2p": {"electrons_per_atom": 4.7, "centre_eV": -2.34, "lower_mark_eV": -5.1, "upper_mark_eV": -0.5}, "F 2p": {"electrons_per_atom": 5.6, "centre_eV": -2.88, "lower_mark_eV": -5.3, "upper_mark_eV": -1.7}}, "shares_within_0.3_eV_of_the_valence_band_top_percent": {"O 2p": 98, "the rest": 1}, "shares_within_0.3_eV_of_the_conduction_band_bottom_percent": {"Mo 4d": 54, "O 2p": 27, "Ga 4s": 7, "Ga 4p": 5, "F 2p": 1, "the rest": 6}, "shares_of_the_highest_filled_state_percent": {"O 2p": 99, "the rest": 1}, "shares_of_the_lowest_empty_state_percent": {"Mo 4d": 54, "O 2p": 22, "Ga 4p": 8, "Ga 4s": 7, "F 2p": 2, "the rest": 7}}, "ground_state": {"method": "r²SCAN", "program": "our DFT code", "energy_above_hull_meV_per_atom": 19, "magnetic_order": "none"}, "run_times": {"this_property": ["Our DFT code, r²SCAN single point with density of states (14 atoms, 112 k-points, 896-point k-mesh for the density of states): 12 s on 16 vCPUs (AMD EPYC)."]}}